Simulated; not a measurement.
{"formula": "NaAuS4O14", "space_group": "P2_1/c", "property": "surface energy and band edges", "of": {"face": "(0 1 0)", "termination": "O, with O at 0.97 Å, S at 1.12 Å and 2 O at 2.00 Å beneath it as cut"}, "method": {"name": "r²SCAN on a slab, with HSE06 for the band edges that are marked so", "program": "dft", "known_error": "In our tests on ten faces, ionisation energies were on average 0.4 eV off in HSE06 and 0.8 in r²SCAN, and up to 1.1 and 1.7 too low (MgO), and seven faces' affinities 0.3 and 0.4 eV off on average, and up to 0.9 and 1.2; the surface energy is untested."}, "notes": ["The band edges are the crystal's own, and leave out the face's states in the gap.", "The cut isn't flat, but goes round some atoms.", "The cut breaks 4.1 Na–O (2.35 Å) bonds per nm², for the two new faces together.", "The slab is bare and stoichiometric. A learned potential (PET-OMat) chose its cut and starting positions, from which r²SCAN relaxed it, with its middle held. A reconstruction may have been missed.", "The values leave out spin–orbit coupling.", "The remaining notes are on the crystal's structure and ground state.", "In our tests on compounds of Rh, Ir, Pd, Pt or Au with oxygen or a halogen, the gap in r²SCAN was typically 30 to 50% narrower than HSE06's, which may itself be too wide."], "caution": "Some of these results are doubtful; see the notes after them.", "values": {"surface_energy_J_per_m2": 0.11, "ionisation_energy_eV": 9.3, "electron_affinity_eV": 6.9, "ionisation_energy_hse06_eV": 10.33, "electron_affinity_hse06_eV": 6.65, "gap_at_face_eV": 2.24, "filled_surface_states_above_valence_top_eV": 0.16, "tensile_surface_stress_averaged_over_directions_N_per_m": 0.1, "outer_atoms_move_out_from_slab_middle_A": {"O": 0.12}}, "structure": {"cell": {"a": 5.423, "b": 12.017, "c": 9.883, "beta": 113.67}, "sites": [["Na", "2a", 0, 0, 0], ["Au", "2d", 0.5, 0, 0.5], ["S", "4e", 0.2857, 0.0357, 0.7403], ["S", "4e", 0.351, 0.2259, 0.5821], ["O", "4e", 0.0714, 0.0015, 0.7795], ["O", "4e", 0.1853, 0.1559, 0.6635], ["O", "4e", 0.1813, 0.1805, 0.0233], ["O", "4e", 0.2765, 0.538, 0.1128], ["O", "4e", 0.3229, 0.1497, 0.4529], ["O", "4e", 0.3784, 0.7387, 0.8148], ["O", "4e", 0.4493, 0.5481, 0.6482]], "relaxed_in": "r²SCAN", "starting_structure": "a measured one from the Crystallography Open Database", "slab": {"atoms": 80, "thickness_A": 24.0, "surface_cell": {"a": 5.42, "b": 9.17, "gamma": 80.9}}}, "ground_state": {"method": "r²SCAN", "program": "dft", "energy_above_hull_meV_per_atom": 0, "magnetic_order": "none"}, "notes_on_the_results": {"notes": ["The face is weakly bound and r²SCAN lacks long-range dispersion forces, so its surface energy may be too low."]}, "run_times": {"this_property": ["The learned potential PET-OMat, first guess at the structure, which DFT may not use (40 atoms): 20 s on 4 vCPUs (AMD EPYC).", "The learned potential PET-OMat, screening and relaxations of candidate slabs, 4 runs: from 2.5 min (at most 128 atoms, 1 face) to 16 min (at most 128 atoms, 12 faces) on 16 vCPUs, summing to 33 min.", "r²SCAN relaxation in a fixed cell, 6 runs (cell with vacuum): from 27 s (40 atoms, 6 k-points, 7 steps) to 3.3 min (120 atoms, 6 k-points, 12 steps) on 16 vCPUs (Intel Xeon), summing to 12 min.", "r²SCAN single point, 11 runs: from 12 s (40 atoms, 24 k-points) to 98 s (120 atoms, 6 k-points, cell with vacuum) on 16 vCPUs (Intel Xeon), summing to 7.8 min.", "r²SCAN single point (40 atoms, 6 k-points, cell with vacuum): 53 s on 4 vCPUs (Intel Xeon).", "r²SCAN single point with band energies, 4 runs: from 11 s (40 atoms, 20 k-points, bands at 1 k-point) to 4.9 min (120 atoms, 8 k-points, bands at 18 k-points, cell with vacuum) on 16 vCPUs (Intel Xeon), summing to 12 min.", "r²SCAN single point with band energies (40 atoms, 12 k-points, bands at 1 k-point): 27 s on 4 vCPUs (Intel Xeon).", "HSE06 single point with band energies (40 atoms, 20 k-points, bands at 1 k-point): 29 s on 32 vCPUs (Intel Xeon).", "HSE06 single point, 3 runs (cell with vacuum): from 68 s (40 atoms, 6 k-points) to 2.5 min (80 atoms, 3 k-points) on 16 vCPUs (Intel Xeon), summing to 5.6 min.", "Together these used 19 vCPU-hours.", "These runs were for 3 cuts of its faces together."]}}